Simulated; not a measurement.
{"formula": "Cu2HgSiTeS3", "space_group": "Cm", "property": "orbital make-up of the electronic states", "method": {"name": "r²SCAN, with Löwdin's projections of the states", "program": "our DFT code", "known_error": "In our tests on 61 crystals, our DFT code and VASP agreed within 0.05 eV on a centre and 1 point on a share nine times in ten, but another choice of orbitals often changes a share by 10 to 60% of itself, and typically moves a centre by 0.1 eV, or by 0.3 for an early metal's d and 0.7 for a metal's p."}, "notes": ["Our DFT code projects the states on free atoms' orbitals, made orthogonal by Löwdin's method, and our own script averages over energy, so counts and shares are approximate.", "A shell's centre is the mean energy of the middle 80% of its filled states, over all its element's atoms, and its marks are the means around their 10% and 90% points. Its count includes its share of the bonds, so a formally empty shell has one too.", "Energies are from the valence-band top, and states are counted down to −12 eV, or −17 for Hg 5d, Si 3p, Te 5s, Te 5p and S 3p. A shell may have gaps between its marks, so its centre is a mean and needn't be a level. Weight in a distant band can pull a mark far out, and the centre too.", "The shares of the highest filled and the lowest empty state are means over any states that are degenerate with them. Those within 0.3 eV can differ, since a flatter band nearby can outweigh that state.", "These states are calculated without spin–orbit coupling, which would split Hg 5d and Te 5p, and could mix or swap the make-up of the band edges.", "The remaining notes are on the crystal's structure and ground state.", "The ground state's two gaps alone don't show whether spin–orbit coupling has inverted the bands.", "r²SCAN puts Cu's and Ag's filled d levels too high, so such a compound's gap is typically 0.6 to 1.1 eV too narrow, and can close."], "caution": "Some of these results are doubtful; see the notes after them.", "values": {"filled_shells": {"Cu 3d": {"electrons_per_atom": 9.8, "centre_eV": -1.86, "lower_mark_eV": -3.6, "upper_mark_eV": -0.8}, "Hg 5d": {"electrons_per_atom": 10.0, "centre_eV": -7.35, "lower_mark_eV": -7.8, "upper_mark_eV": -6.0}, "Si 3p": {"electrons_per_atom": 2.3, "centre_eV": null, "lower_mark_eV": null, "upper_mark_eV": -2.4}, "Te 5s": {"electrons_per_atom": 1.8, "centre_eV": -11.67, "lower_mark_eV": -12.1, "upper_mark_eV": -5.9}, "Te 5p": {"electrons_per_atom": 4.6, "centre_eV": -3.13, "lower_mark_eV": -6.4, "upper_mark_eV": -0.5}, "S 3p": {"electrons_per_atom": 4.8, "centre_eV": -4.21, "lower_mark_eV": -7.1, "upper_mark_eV": -1.1}}, "shares_within_0.3_eV_of_the_valence_band_top_percent": {"Cu 3d": 43, "Te 5p": 26, "S 3p": 25, "Si 3p": 1, "Hg 5d": 1, "the rest": 4}, "shares_within_0.3_eV_of_the_conduction_band_bottom_percent": {"S 3p": 16, "Te 5p": 11, "Cu 3d": 6, "Si 3p": 5, "Te 5s": 2, "the rest": 60}, "shares_of_the_highest_filled_state_percent": {"Cu 3d": 39, "Te 5p": 37, "S 3p": 20, "Hg 5d": 1, "the rest": 3}, "shares_of_the_lowest_empty_state_percent": {"Te 5p": 13, "S 3p": 11, "Cu 3d": 8, "Te 5s": 4, "Si 3p": 1, "Hg 5d": 1, "the rest": 63}}, "structure": {"cell": {"a": 8.026, "b": 7.975, "c": 6.559, "beta": 125.86}, "sites": [["Cu", "4b", 0, 0.2242, 0], ["Hg", "2a", 0.4974, 0, 0.4831], ["Si", "2a", 0.9566, 0, 0.454], ["Te", "2a", 0.341, 0, 0.7563], ["S", "2a", 0.8876, 0, 0.7272], ["S", "4b", 0.348, 0.2834, 0.2122]], "relaxed_in": "r²SCAN", "starting_structure": "a calculated one from the Open Quantum Materials Database"}, "ground_state": {"method": "r²SCAN", "program": "our DFT code", "energy_above_hull_meV_per_atom": 91, "magnetic_order": "none"}, "notes_on_the_results": {"notes": ["Part of Si 3p lies far down, among the s bands, which pull its lower mark down to −14.1 eV, and can pull its centre too, which comes out at −7.22 eV, so neither is given as a value.", "The rest of the states lies in shells that aren't named, such as most elements' outer s, or in no orbital, as between the atoms. At the conduction-band bottom it is so large that the named shells are a poor description. Most metals' empty p shells aren't projected on, so their neighbours' counts and shares take in part of that weight."]}, "run_times": {"this_property": ["Our DFT code, r²SCAN single point with density of states (8 atoms, 6×6×6 k-mesh, 11×11×11 k-mesh for the density of states): 27 s on 16 vCPUs (AMD EPYC)."]}}